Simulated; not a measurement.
{"material": "amorphous Hf₇₄Ta₁₈Ge₈ oxide", "nominal_atomic_percent": {"Ge": 2.59, "Hf": 23.95, "O": 67.64, "Ta": 5.83}, "how_its_cells_were_made": "The learned potential PET-MAD-S 1.6 cooled 6 melts of about 101 atoms (starting temperature 4000 to 4500 K) at 89 to 98 K/ps, with its pressure corrected to DFT's, to 45% of their starting temperature, and then to 300 K in a few ps. VASP, in r²SCAN+rVV10 without spin, then relaxed each glass's atoms and volume at 0 K. Springs kept the hot anions from pairing. So fast a quench leaves more disorder than a real glass has, and the composition may really crystallise or unmix.", "cells": 6, "density": {"method": "The volume that VASP's r²SCAN+rVV10 gave after the learned potential's quench.", "known_error": "It was 4% from the measured density (root mean square) in 45 oxide glasses and dense films.", "g_per_cm3": 8.67}, "thermal_conductivity": {"method": "Calculated by the harmonic theory of Allen and Feldman, in r²SCAN+rVV10 without spin, by our plane-wave PAW DFT code. That relaxed each cell's atoms again at its volume, to 0.003 eV/Å, and found its force constants by perturbation theory, at 500 eV and Γ. They were interpolated to 4×4×4 wavevectors, with the long-ranged forces of the Born charges. A mode's diffusivity sums its couplings to the others by the heat flux, and we gave that sum's delta function a Gaussian's standard deviation of 1.1 to 1.2 meV, which is four spacings of the lower half of the modes. The modes have Bose–Einstein statistics, and the structure is frozen at every temperature. Anharmonicity, the long free paths of sound waves, any electrons' heat and a film's interfaces are left out.", "known_error": "It usually reads low, and it failed its check on films. For about 55 bulk oxide glasses at room temperature, it gave a median 0.8 of the measured value, and 0.65 to 1.1 for eight in ten. About a quarter of those were measured as diffusivities, which we multiplied by our own heat capacities. For 19 oxide and nitride films the median was 0.8 too, but that range was 0.5 to 1.6, and it predicted the changes between one laboratory's films no better than assuming none. In–Zn and In–Ga–Zn oxides read 0.45 to 0.75, and no oxide of Hf or Zr could be checked. Other temperatures are nearly unchecked, and the cold values can be much lower still, as Si₃N₄'s was at 100 K.", "numerical_tests": "In tests on three to fourteen oxide cells each, other k-points, a higher cutoff or HSE06 moved the value at 300 K by under 2%. Twice the atoms moved Al₂O₃'s by 2%, and SiO₂'s by −1 ± 8%. VASP's force constants, with our own sum, agreed within 3% in two cells.", "at_300_k_w_per_m_k": 0.786, "its_standard_error_over_the_cells": 0.01, "by_cell_at_300_k_w_per_m_k": {"1": 0.8, "2": 0.832, "3": 0.746, "4": 0.803, "5": 0.77, "6": 0.768}, "thermal_diffusivity_at_300_k_mm2_per_s": 0.321, "by_temperature_w_per_m_k": {"100 K": 0.391, "150 K": 0.535, "200 K": 0.645, "250 K": 0.727, "300 K": 0.786, "400 K": 0.863, "500 K": 0.907, "600 K": 0.933}}, "minimum_thermal_conductivity": {"method": "Cahill and Pohl's formula, for comparison, with the speeds of sound from Voigt's averages of VASP's r²SCAN+rVV10 elastic constants. For those a learned potential proposed how the ions follow a strain.", "known_error": "For about 75 oxides and nitrides, the value at 300 K was a median 1.0 times the measured one, and 0.7 to 1.6 for eight in ten. Such cells' Young's moduli average about a fifth under the measured ones, so the speeds are probably a tenth low.", "longitudinal_and_transverse_speeds_km_per_s": [4.59, 2.41], "at_300_k_w_per_m_k": 0.88, "at_high_temperature_w_per_m_k": 0.96}, "thermodynamics": {"method": "Our harmonic sums over the same r²SCAN+rVV10 modes of our DFT code, at constant volume.", "known_error": "They weren't checked against measurements. They leave out anharmonicity, expansion, the glass transition and the configurational entropy.", "heat_capacity_j_per_g_k": {"100 K": 0.121, "150 K": 0.178, "200 K": 0.223, "250 K": 0.257, "300 K": 0.283, "400 K": 0.316, "500 K": 0.335, "600 K": 0.346}, "vibrational_entropy_at_300_k_j_per_k_and_mole_of_atoms": 20.2, "zero_point_energy_mev_per_atom": 69.4}, "vibrations": {"method": "Our sums over the same harmonic r²SCAN+rVV10 modes and Allen–Feldman diffusivities of our DFT code, with the cells pooled. A participation ratio is 1 where all atoms share a mode's energy equally.", "known_error": "They weren't checked against measurements. In four cells of various glasses, VASP's wavenumbers agreed within about 5 cm⁻¹ (root mean square). So small a cell describes the lowest band poorly, and overstates a localised mode's participation ratio.", "columns": ["per cent of the modes", "their mean diffusivity in mm²/s", "per cent of the conductivity at 300 K", "their mean participation ratio at Γ", "per cent of the infrared intensity at Γ, by the Born charges of every cell"], "by_wavenumber_per_cm": {"0 to 50": [1.9, 0.769, 6.2, 0.2, 0.1], "50 to 100": [8.3, 0.451, 15.4, 0.25, 0.6], "100 to 150": [10.2, 0.373, 15.3, 0.28, 1.6], "150 to 200": [9.0, 0.319, 11.3, 0.34, 2.8], "200 to 250": [8.4, 0.239, 7.6, 0.35, 5.2], "250 to 300": [6.9, 0.25, 6.2, 0.34, 10.9], "300 to 350": [6.6, 0.29, 6.5, 0.35, 12.5], "350 to 400": [6.6, 0.295, 6.2, 0.33, 11.9], "400 to 450": [6.6, 0.278, 5.5, 0.31, 9.8], "450 to 500": [6.4, 0.271, 4.8, 0.29, 9.7], "500 to 550": [5.6, 0.275, 3.9, 0.27, 6.7], "550 to 600": [4.8, 0.285, 3.2, 0.26, 6.3], "600 to 650": [4.0, 0.294, 2.4, 0.24, 5.0], "650 to 700": [3.7, 0.3, 2.1, 0.25, 4.8], "700 to 750": [2.9, 0.311, 1.5, 0.23, 4.4], "750 to 800": [3.0, 0.251, 1.1, 0.19, 2.5], "800 to 850": [2.3, 0.198, 0.6, 0.14, 2.4], "850 to 900": [1.5, 0.11, 0.2, 0.08, 1.4], "900 to 950": [1.0, 0.075, 0.1, 0.04, 1.1], "950 to 1000": [0.3, 0.04, 0.0, 0.03, 0.4]}}, "dielectric_response": {"method": "Perturbation theory in r²SCAN+rVV10 by our DFT code, on a shifted 2×2×2 mesh, with the ions' part from the harmonic modes at Γ. One soft mode can dominate that part in a cell, so these are medians over every cell.", "known_error": "These weren't themselves checked against measurements. In 356 oxide cells both constants were a median 2% above those of a method in VASP, whose static constant erred by about 25% against measured oxides. That one was 1.6 to 1.8 times too high for five of nine films with much La or Zr, and only 0.4 to 0.6 of the four highest measured constants, those of Nb₂O₅, SrTa₂O₆, LaLuO₃ and a bismuth borate.", "electronic_dielectric_constant": 4.25, "static_dielectric_constant": 17.5, "mean_born_charges_e": {"Ge": 3.82, "Hf": 5.06, "O": -2.42, "Ta": 5.58}}, "run_times": ["r²SCAN+rVV10 relaxation, perturbation theory with a field and Allen–Feldman sums in our DFT code, 6 runs (99 to 102 atoms): 747 to 980 s each on 16 vCPUs (AMD EPYC)."]}